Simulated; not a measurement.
{"formula": "Rb2CoI4", "space_group": "P2_1/m", "property": "altermagnetism and spin splitting", "method": {"name": "r²SCAN+U+rVV10 (U = 2.3 eV on Co)", "program": "dft", "known_error": "Its classing of a given order agreed with a second analysis for all 137 antiferromagnets in our tests, so it is as sure as the calculated order and structure."}, "notes": ["These values belong to the calculated collinear order, which may well not be the real one, and another order would have others.", "In the calculated order, spins are opposed in half of the Co–Co pairs at 6.55 Å and in half at 6.91 Å. The real crystal's pattern can be another.", "The values leave out spin–orbit coupling.", "The remaining notes are on the crystal's structure and ground state.", "In our tests on five chlorides and bromides, the gap in r²SCAN with a U was up to 1.5 eV too narrow.", "With spin–orbit coupling a gap in r²SCAN+U+rVV10 is usually too narrow, so it needn't be nearer the real one than the gap without.", "r²SCAN+U+rVV10 can choose the wrong magnetic order, or give one to a crystal that really has none."], "caution": "The crystal's structure or ground state is in some doubt; see the notes after the results.", "values": {"is_altermagnet": false, "largest_spin_moment_within_a_sphere_μB": 2.58}, "structure": {"cell": {"a": 7.582, "b": 8.03, "c": 10.288, "beta": 109.76}, "sites": [["Rb", "2e", 0.1972, 0.25, 0.0377], ["Rb", "2e", 0.2972, 0.25, 0.5866], ["Co", "2e", 0.8014, 0.25, 0.2146], ["I", "2e", 0.5804, 0.25, 0.3607], ["I", "2e", 0.631, 0.25, 0.9459], ["I", "4f", 0.0242, 0.5056, 0.2792]], "relaxed_in": "r²SCAN+U+rVV10 (U = 2.3 eV on Co)", "starting_structure": "a measured one from the Crystallography Open Database"}, "ground_state": {"method": "r²SCAN+U+rVV10", "program": "dft", "energy_above_hull_meV_per_atom": 0, "magnetic_order": "antiferromagnetic"}, "notes_on_the_results": {"notes": ["It isn't an altermagnet, since a translation takes one spin's atoms to the other's, which makes the two spins' bands the same at every k-point. None of the orders that were searched is one.", "The remaining notes are on the crystal's structure and ground state.", "The ground state's band edges weren't searched for again with spin–orbit coupling, so its gap with that may be too wide."]}}